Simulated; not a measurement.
{"formula": "Y4AlSe2S", "space_group": "P2/m", "property": "orbital make-up of the electronic states", "method": {"name": "r²SCAN, with Löwdin's projections of the states", "program": "our DFT code", "known_error": "In our tests on 61 crystals, our DFT code and VASP agreed within 0.05 eV on a centre and 1 point on a share nine times in ten, but another choice of orbitals often changes a share by 10 to 60% of itself, and typically moves a centre by 0.1 eV, or by 0.3 for an early metal's d and 0.7 for a metal's p."}, "notes": ["Our DFT code projects the states on free atoms' orbitals, made orthogonal by Löwdin's method, and our own script averages over energy, so counts and shares are approximate.", "A shell's centre is the mean energy of the middle 80% of its filled states, over all its element's atoms, and its marks are the means around their 10% and 90% points. Its count includes its share of the bonds, so a formally empty shell has one too.", "Energies are from the Fermi level, and states are counted down to −17 eV. A shell may have gaps between its marks, so its centre is a mean and needn't be a level. Weight in a distant band can pull a mark far out, and the centre too.", "Densities of states are of both spins, and are converged to about 5%, except beside narrow peaks and in dips. Those at the Fermi level are averaged over about 0.1 eV, so beside a steep edge they take in its tail.", "The rest of the states lies in shells that aren't named, such as most elements' outer s, or in no orbital, as between the atoms. Most metals' empty p shells aren't projected on, so their neighbours' counts and shares take in part of that weight.", "The d shell of Y is wide enough to take in part of the neighbours' states, so its weight in the filled states and at the Fermi level can be too high.", "These states are calculated without spin–orbit coupling, which would split Se 4p."], "values": {"filled_shells": {"Y 4d": {"electrons_per_atom": 2.1, "centre_eV": -3.12, "lower_mark_eV": null, "upper_mark_eV": -0.5}, "Al 3p": {"electrons_per_atom": 2.4, "centre_eV": -1.33, "lower_mark_eV": -3.6, "upper_mark_eV": -0.6}, "Se 4p": {"electrons_per_atom": 4.6, "centre_eV": -4.76, "lower_mark_eV": -6.0, "upper_mark_eV": -3.9}, "S 3p": {"electrons_per_atom": 4.7, "centre_eV": -5.13, "lower_mark_eV": -6.1, "upper_mark_eV": -4.3}}, "states_at_the_fermi_level_per_eV_per_atom": 0.36, "mean_states_per_eV_per_atom_in_ranges_from_the_fermi_level": {"−1.5 to 0 eV": 0.47, "−0.3 to 0 eV": 0.28, "0 to 0.3 eV": 0.44, "0 to 1.5 eV": 0.52}, "shares_at_the_fermi_level_percent": {"Y 4d": 76, "Al 3p": 11, "Se 4p": 5, "S 3p": 2, "the rest": 6}, "states_at_the_fermi_level_per_eV_per_atom_of_its_element": {"Y 4d": 0.54, "Al 3p": 0.31, "Se 4p": 0.072, "S 3p": 0.05}}, "structure": {"cell": {"a": 7.145, "b": 3.97, "c": 7.197, "beta": 108.46}, "sites": [["Y", "2m", 0.2549, 0, 0.7643], ["Y", "2n", 0.2522, 0.5, 0.2464], ["Al", "1a", 0, 0, 0], ["Se", "1f", 0, 0.5, 0.5], ["Se", "1g", 0.5, 0, 0.5], ["S", "1e", 0.5, 0.5, 0]], "relaxed_in": "r²SCAN", "starting_structure": "a calculated one from the Alexandria database"}, "ground_state": {"method": "r²SCAN", "program": "our DFT code", "energy_above_hull_meV_per_atom": 65, "magnetic_order": "none"}, "notes_on_the_results": {"notes": ["Part of Y 4d lies far down, among the s bands, which pull its lower mark down to −8.8 eV, so that isn't given as a value.", "Within 1.5 eV of the Fermi level the density of states, per eV and atom and averaged over about 0.1 eV, is highest (0.78) at −1.35 eV. It stays above half of that from −1.63 to −0.78 eV, which reaches beyond those 1.5 eV. Within 1.5 eV of the Fermi level it is lowest (0.22) at −0.35 eV."]}, "run_times": {"this_property": ["Our DFT code, r²SCAN single point with density of states (8 atoms, 270 k-points, 1,700-point k-mesh for the density of states): 29 s on 16 vCPUs (AMD EPYC)."]}}